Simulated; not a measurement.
{"kind": "a ferroelectric domain wall's energy and its barrier to moving", "material": "Hf₀.₅Zr₀.₅O₂ (ordered, in planes that alternate along c)", "phase": "the polar orthorhombic phase (Pca2₁), with its long axis a, its polar and spacer layers of oxygen stacked along b, and its polar axis c. Its non-polar parent is taken as the cubic fluorite", "condition": "on its own relaxed lattice", "wall": "180° wall on (100), with the tetragonal pattern reversed and the polar layers in register", "domains": "B is A under the operation (a,b,−c) about a cation's site of the cubic fluorite. The tetragonal pattern is the oxygen columns' alternating shift along a.", "route": "As the wall moves, each oxygen stays within its own tetrahedron of cations.", "method": "Plane-wave PAW DFT at 0 K, with no applied field and no zero-point energy, in our DFT code, whose builds are named with the runs below. The main method is r²SCAN+rVV10, on whose forces the structures were relaxed. The periodic cell has 120 sites and two walls, and is 53 Å long. Its first two vectors are the single domain's, and its third was free. The two domains were joined at a plane and relaxed. After a first, narrower search, the learned potential PET-MAD relaxed 180 shaken or shifted copies of one wall, in 2 rounds that each began from the lowest form so far. DFT relaxed 3 forms, that of the first search included, each with the second wall made an image of the first, and the wall's energy is half of the cell's excess. A form was barred if it changed the middle of a domain, moved the wall, left over 11.5 Å with no polar row or reversed the polarisation more than once. The step is a climbing elastic band of 15 images, on which one wall moves by 2.63 Å to its next like place, everywhere at once. PET-MAD relaxed 12 starting paths, and DFT 1 of them, with steps that the potential proposed. For those starts and steps, a rough term for long-range electric fields was added to the potential. r²SCAN and PBEsol each relaxed the main method's form again, on its own relaxed crystal's lattice, and its band too if that form lasted. The values in LDA and HSE06 are single points on the main method's structures, stretched to each one's own lattice, which tend to agree better than separate relaxations would. Our DFT code's energies are on a 4×4×1 k-mesh through Γ, where the relaxations had it shifted, at a cutoff of 540 eV (510 in HSE06). Its search for lower electronic states was on for each of those points, which were closed shells, without spin. A real wall moves far more easily, by small nuclei and with the help of heat.", "numerical_checks": "In a few early wurtzites and PbTiO₃, VASP's wall energies and barriers on the same structures lay within 3% of these. In 19 walls a search three times as wide changed no energy by over 0.1%, and lowered no barrier by over 3.4 mJ/m² (7%). In short cells of 17 wurtzites and PbTiO₃ the RPA's wall energies lay 3 to 14% over r²SCAN's, and its barriers within 9%. In AgI, CuI and CuBr its energies were 25 to 290% higher, and its barriers up to 41%. In nine fluorites its energies lay within 3%, but for the Pbca wall's, which were about 10 mJ/m² (35 to 71%) lower, and its barriers were up to 54% higher. In longer cells GaN's values moved by under 1%, and the energy and barrier of PbTiO₃'s 90° wall by 1.5 and 11%.", "series": ["Domain walls in Hf₀.₅Zr₀.₅O₂ (ordered, in planes that alternate along c), on its own relaxed lattice, changing the wall", "The 180° wall on (100), with the tetragonal pattern reversed and the polar layers in register, moving so that each oxygen stays within its own tetrahedron of cations, in crystals of the fluorite family on their own lattices, changing the crystal"], "lab_check": "No measured wall energy, barrier or binding energy was found for HfO₂ or ZrO₂, so these values are unchecked. Of the first twelve 180° walls calculated in Hf₀.₅Zr₀.₅O₂, the main method's lowest is the one that is locally Pbca, which is the one that has been imaged (PMC8814215). That is a weak test, since earlier calculations agree. A preprint's line scans find more La at two of HfO₂'s walls than in the domains (arXiv:2603.15041), and our mark, set beforehand, was that La paired with a vacancy binds by over 0.05 eV at more than half of the walls. It does so at four of the six that were calculated, one of them by only 0.07 eV, and the other two give no binding, since the vacancy hops. That too is weak, as it tests only a sign, and our rule for telling a hop was settled after those runs.", "doubts": ["Some of these results are doubtful; see the notes after them."], "wall_energy_mJ_per_m2": {"r²SCAN+rVV10": 249.7, "r²SCAN": 272.9, "PBEsol": 246.4, "LDA": 244.3, "HSE06": 300.4}, "barrier_to_one_step_mJ_per_m2": {"r²SCAN+rVV10": 958.7, "r²SCAN": 931.3, "PBEsol": 877.6, "LDA": 886.3, "HSE06": 879.2}, "agreement": "The methods agree on the sign of the wall's energy, and span 19% of the largest value. The methods agree on the sign of the barrier, and span 8% of the largest value.", "frame": "The wall lies in the xy plane, with the domain A above it and B below, and a step moves it upwards, so that B grows. From the non-polar parent, A's cations are shifted against its anions towards +x, and B's towards −x, and at a 90° wall both towards +z as well. A row is a line of atoms along x.", "in_r²SCAN+rVV10": {"single_domain": {"lattice_Å": {"a": 5.251, "b": 5.039, "c": 5.063}, "change_of_polarisation_as_the_wall_passes_by_Berry_phases_µC_per_cm2": 107.8}, "expansion_across_the_wall_pm": -6, "offset_of_A's_cation_lattice_from_B's_along_x_and_y_pm": [-20, -2], "rows_across_the_wall": {"columns": "element, height above the wall (Å), shift along x (Å) from the middle of its four cations in the cubic parent", "rows": ["O -8.1 0.590", "O -8.1 -0.001", "O -5.4 0.647", "O -5.4 -0.016", "O -2.8 1.239", "O -2.8 -0.001", "O -0.2 -0.659", "O -0.2 0.017", "O 2.4 -0.591", "O 2.4 0.001", "O 5.1 -0.579", "O 5.1 -0.002", "O 7.7 -0.575", "O 7.7 -0.003"]}, "bonds_and_charges": {"about": "An ion's neighbours are the counter-ions within 1.27 times the mean of its three shortest bonds.", "in_a_domain": {"Hf": {"ions_by_number_of_neighbours": {"7": 2}, "shortest_mean_longest_bond_Å": [2.032, 2.144, 2.231], "least_and_most_Bader_charge": [2.73, 2.73]}, "Zr": {"ions_by_number_of_neighbours": {"7": 2}, "shortest_mean_longest_bond_Å": [2.032, 2.16, 2.248], "least_and_most_Bader_charge": [2.69, 2.69]}, "O": {"least_and_most_Bader_charge": [-1.36, -1.34]}}, "within_2.9_Å_of_the_wall": {"O": {"least_and_most_Bader_charge": [-1.37, -1.33]}, "Hf": {"ions_by_number_of_neighbours": {"7": 2}, "shortest_mean_longest_bond_Å": [2.015, 2.144, 2.223], "least_and_most_Bader_charge": [2.72, 2.73]}, "Zr": {"ions_by_number_of_neighbours": {"7": 2}, "shortest_mean_longest_bond_Å": [2.027, 2.171, 2.374], "least_and_most_Bader_charge": [2.68, 2.69]}}, "the_same_at_the_top_of_the_step": {"O": {"least_and_most_Bader_charge": [-1.38, -1.31]}, "Hf": {"ions_by_number_of_neighbours": {"7": 1, "8": 1}, "shortest_mean_longest_bond_Å": [2.061, 2.171, 2.307], "least_and_most_Bader_charge": [2.73, 2.75]}, "Zr": {"ions_by_number_of_neighbours": {"7": 1, "8": 1}, "shortest_mean_longest_bond_Å": [2.07, 2.19, 2.388], "least_and_most_Bader_charge": [2.7, 2.7]}}}, "step": {"wall's_area_in_the_cell_Å2": 25.5, "images'_energies_meV": [0, 28, 29, 43, 177, 488, 921, 1343, 1526, 1436, 1201, 857, 461, 138, 31, 29, 0], "share_of_the_step's_dipole_by_formal_charges": [0.0, -0.24, -0.47, -0.47, -0.41, -0.34, -0.27, -0.18, -0.06, 0.01, 0.08, 0.15, 0.23, 0.32, 0.48, 0.78, 1.0], "furthest_move": "O, by 2.71 Å"}}, "in_r²SCAN": {"lattice_Å": {"a": 5.266, "b": 5.051, "c": 5.078}, "change_of_polarisation_as_the_wall_passes_by_Berry_phases_µC_per_cm2": 103.7}, "in_PBEsol": {"lattice_Å": {"a": 5.242, "b": 5.034, "c": 5.056}, "change_of_polarisation_as_the_wall_passes_by_Berry_phases_µC_per_cm2": 108.8}, "band_edges": {"about": "On the k-mesh, with the potentials lined up in the middles of the domains.", "r²SCAN+rVV10": {"gap_of_a_single_domain_eV": 4.508, "gap_of_the_cell_with_walls_eV": 4.344, "shifts_of_its_valence_and_conduction_edges_eV": [0.17, 0.01]}, "HSE06": {"gap_of_a_single_domain_eV": 5.621, "gap_of_the_cell_with_walls_eV": 5.461, "shifts_of_its_valence_and_conduction_edges_eV": [0.17, 0.01]}}, "structure_in_r²SCAN+rVV10": {"about": "The atoms within 5.5 Å of the plane where the domains were joined, in Å.", "cell": [[5.063, 0.0, 0.0], [0.0, 5.039, 0.0], [0.0, -0.034, 52.398]], "atoms": ["Hf 0.047 -0.119 -5.059", "Zr 2.573 2.584 -5.395", "O 1.287 3.527 -3.877", "O 3.835 3.576 -3.993", "O 1.918 0.829 -4.589", "O 4.530 0.838 -3.237", "Hf 0.068 2.605 -2.454", "Zr 2.556 -0.103 -2.781", "O 1.193 4.160 -1.310", "O 3.739 3.829 -1.320", "O 2.177 1.753 -2.075", "O 5.236 1.724 -0.590", "Hf -0.162 -0.117 0.156", "Zr 2.344 2.586 -0.168", "O 1.107 3.509 1.247", "O 3.652 3.560 1.365", "O 0.474 0.834 1.920", "O 2.932 0.788 0.560", "Hf -0.159 2.574 2.770", "Zr 2.362 -0.129 2.436", "O 1.100 3.943 3.841", "O 3.646 3.938 3.996", "O 0.518 1.576 4.517", "O 3.045 1.608 3.237", "Hf -0.150 -0.133 5.393", "Zr 2.375 2.564 5.057"]}, "notes_on_the_results": {"doubts": ["Only the band's two ends follow the named route, as on the way its dipole runs back by up to 49% of the step's in at least one functional. So the barrier is that of carrying a row of oxygens by 2.7 Å, and isn't what limits the wall, which steps far more easily by its other route."]}, "run_times": ["r²SCAN+rVV10 relaxation of the unit cell in our DFT code, with starts or steps proposed by the learned potential PET-MAD, and its Berry phases (12 atoms): 55 s on 8 vCPUs (AMD EPYC).", "r²SCAN+rVV10 relaxations and elastic bands of a clean wall in our DFT code, with starts or steps proposed by the learned potential PET-MAD and a rough term for long-range fields (120 atoms): 2,190 s on 16 vCPUs (AMD EPYC).", "search for a wall's forms by the learned potential PET-MAD, with a rough term for long-range fields, 2 runs (120 atoms): 625 to 743 s each on 16 vCPUs (AMD EPYC, Intel Xeon).", "r²SCAN+rVV10 relaxation of a clean wall in our DFT code, with starts or steps proposed by the learned potential PET-MAD, 4 runs (120 atoms): 107 to 490 s each on 16 vCPUs (AMD EPYC, Intel Xeon).", "search for a wall's paths by the learned potential PET-MAD, with a rough term for long-range fields (120 atoms): 1,112 s on 16 vCPUs (AMD EPYC).", "r²SCAN+rVV10 elastic band of a clean wall in our DFT code, with starts or steps proposed by the learned potential PET-MAD and a rough term for long-range fields (120 atoms): 6,014 s on 16 vCPUs (Intel Xeon).", "r²SCAN+rVV10 single points in our DFT code, with a search for lower electronic states (120 atoms): 679 s on 16 vCPUs (AMD EPYC).", "LDA relaxation of the unit cell in our DFT code, with starts or steps proposed by the learned potential PET-MAD, and its Berry phases (12 atoms): 55 s on 8 vCPUs (AMD EPYC).", "LDA single points in our DFT code, with a search for lower electronic states (120 atoms): 325 s on 16 vCPUs (AMD EPYC).", "HSE06 relaxation of the unit cell in our DFT code, with starts or steps proposed by the learned potential PET-MAD (12 atoms): 60 s on 8 vCPUs (AMD EPYC).", "HSE06 single points in our DFT code, with a search for lower electronic states (120 atoms): 125 s on one H100.", "r²SCAN relaxation of the unit cell in our DFT code, with starts or steps proposed by the learned potential PET-MAD, and its Berry phases (12 atoms): 61 s on 8 vCPUs (AMD EPYC).", "r²SCAN relaxations and elastic bands of a clean wall in our DFT code, with starts or steps proposed by the learned potential PET-MAD and a rough term for long-range fields (120 atoms): 2,141 s on 16 vCPUs (AMD EPYC).", "r²SCAN relaxation of a clean wall in our DFT code, with starts or steps proposed by the learned potential PET-MAD, 2 runs (120 atoms): 124 to 317 s each on 16 vCPUs (AMD EPYC).", "r²SCAN elastic band of a clean wall in our DFT code, with starts or steps proposed by the learned potential PET-MAD and a rough term for long-range fields (120 atoms): 1,403 s on 16 vCPUs (AMD EPYC).", "r²SCAN single points in our DFT code, with a search for lower electronic states (120 atoms): 578 s on 16 vCPUs (AMD EPYC).", "PBEsol relaxation of the unit cell in our DFT code, with starts or steps proposed by the learned potential PET-MAD, and its Berry phases (12 atoms): 62 s on 8 vCPUs (AMD EPYC).", "PBEsol relaxations and elastic bands of a clean wall in our DFT code, with starts or steps proposed by the learned potential PET-MAD and a rough term for long-range fields (120 atoms): 6,352 s on 16 vCPUs (Intel Xeon).", "PBEsol relaxation of a clean wall in our DFT code, with starts or steps proposed by the learned potential PET-MAD, 2 runs (120 atoms): 93 to 162 s each on 16 vCPUs (AMD EPYC).", "PBEsol elastic band of a clean wall in our DFT code, with starts or steps proposed by the learned potential PET-MAD and a rough term for long-range fields (120 atoms): 1,815 s on 16 vCPUs (AMD EPYC).", "PBEsol single points in our DFT code, with a search for lower electronic states (120 atoms): 143 s on 16 vCPUs (AMD EPYC)."]}